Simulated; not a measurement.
{"formula": "CrPtZn2", "space_group": "Fm-3m", "property": "plasma frequency and Fermi velocity", "method": {"name": "r²SCAN", "program": "The DFT code and BoltzTraP2 26.3.1", "known_error": "In our tests on 28 metals, its plasma frequencies missed the measured ones by 13% in the median and were mostly too high, most of all in the magnets Fe and FeSn, at 1.7 and 2.6 times the measured."}, "notes": ["BoltzTraP2 interpolated the bands from 512 irreducible k-points. The sums over the Fermi surface are at 300 K, without spin–orbit coupling, averaged over magnetic domains. The plasma frequency is Drude's, unscreened. All electrons are taken to have one mean free path λ, which isn't calculated. Correlations that make electrons heavier are left out.", "These are the figures of the magnetic order that is given, and can change much with that order.", "The remaining notes are on the crystal's structure and ground state.", "r²SCAN can give a metal moments that are too large, or that the real one lacks, and can choose the wrong order."], "caution": "The crystal's structure or ground state is in some doubt; see the notes after the results.", "structure": {"cell": {"a": 6.093}, "sites": [["Cr", "4a", 0, 0, 0], ["Pt", "4b", 0.5, 0.5, 0.5], ["Zn", "8c", 0.25, 0.25, 0.25]], "relaxed_in": "r²SCAN", "starting_structure": "a calculated one from the Open Quantum Materials Database"}, "values": {"plasma_frequency_eV": 4.71, "rms_fermi_velocity_1e5_m_per_s": 7.51, "resistivity_times_mean_free_path_1e-16_ohm_m2": 16.9}, "ground_state": {"method": "r²SCAN", "program": "dft", "energy_above_hull_meV_per_atom": 0, "magnetic_order": "antiferromagnetic"}, "notes_on_the_results": {"notes": ["On their own k-mesh, these sums have 0.21 states per eV and atom at the Fermi level.", "The remaining notes are on the crystal's structure and ground state.", "In its magnetic order, a distortion strains the crystal by up to 0.3%, which is averaged out in the structure that is given."]}, "run_times": {"this_property": ["r²SCAN single point with band energies, 5 runs (8 atoms, 864 k-points, spin-polarised): from 11 s (bands at 98 k-points) to 48 s (bands at 320 k-points) on 16 vCPUs, summing to 2.0 min.", "BoltzTraP2, band interpolation and Boltzmann transport, 3 runs (8 atoms, 8 bands): from 11 s (98 irreducible k-points) to 13 s (213 irreducible k-points) on 4 vCPUs (AMD EPYC), summing to 35 s.", "Together these used 34 vCPU-minutes."]}}